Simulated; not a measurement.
{"formula": "RbLuP2O7", "space_group": "P2_1/c", "property": "effective masses", "method": {"name": "r²SCAN without spin–orbit coupling or phonons, as the bare bands' conductivity masses, averaged over each edge's carriers at 300 K", "program": "The DFT code and BoltzTraP2 26.3.1", "known_error": "We have no test on bands as narrow as its holes', whose masses depend strongly on the functional, and whose real carriers often hop as small polarons, while in our tests the electrons' masses of 12 semiconductors were 8% off HSE06's."}, "notes": ["A carrier's mass is the harmonic mean over directions.", "The distance to the next band is the least at one k-point, among the states within 0.1 eV of the edge.", "A density-of-states mass gives the effective density of states at 300 K, and can lie under the conductivity mass where a band isn't parabolic.", "r²SCAN puts lutetium's filled 4f level too high, so it may form the valence top here or mix into it, where a real crystal's doesn't.", "Coordinates of k are in the reciprocal axes of the conventional cell.", "The remaining notes are on the crystal's structure and ground state.", "The gap in r²SCAN is typically 20 to 30% too narrow, by our tests."], "values": {"electron_mass_mₑ": 0.52, "electron_masses_by_direction_mₑ": {"at 13° from [10−1]": 0.5, "along b": 0.52, "at 6° from [101]": 0.56}, "electron_density_of_states_mass_mₑ": 0.52, "effective_density_of_conduction_states_at_300_K_per_cm3": 9.3e+18, "conduction_bottom_at": "Γ", "distance_to_the_next_conduction_band_eV": 1.16, "hole_mass_mₑ": 14, "hole_masses_by_direction_mₑ": {"at 11° from [101]": 10, "along b": 12, "at 18° from [10−1]": 34}, "hole_density_of_states_mass_mₑ": 8.9, "effective_density_of_valence_states_at_300_K_per_cm3": 6.6e+20, "valence_top_at": "zone-boundary point k = (0.5, 0, 0)", "distance_to_the_next_valence_band_eV": 0.0}, "structure": {"cell": {"a": 7.693, "b": 10.798, "c": 8.637, "beta": 105.54}, "sites": [["Rb", "4e", 0.1868, 0.1792, 0.0594], ["Lu", "4e", 0.2345, 0.5977, 0.2542], ["P", "4e", 0.1305, 0.5997, 0.8199], ["P", "4e", 0.4361, 0.6371, 0.6878], ["O", "4e", 0.0075, 0.5015, 0.7205], ["O", "4e", 0.0777, 0.7285, 0.7514], ["O", "4e", 0.1421, 0.5917, 0.9961], ["O", "4e", 0.3301, 0.569, 0.803], ["O", "4e", 0.3287, 0.6094, 0.5172], ["O", "4e", 0.3779, 0.0786, 0.7681], ["O", "4e", 0.4485, 0.7263, 0.2314]], "relaxed_in": "r²SCAN", "starting_structure": "a calculated one from the Materials Project"}, "ground_state": {"method": "r²SCAN", "program": "dft", "energy_above_hull_meV_per_atom": 0, "magnetic_order": "none"}, "run_times": {"this_property": ["r²SCAN single point with band energies, 5 runs (44 atoms, 16 k-points): from 26 s (bands at 32 k-points) to 1.8 min (bands at 320 k-points) on 16 vCPUs (AMD EPYC), summing to 5.8 min.", "BoltzTraP2, band interpolation and Boltzmann transport (44 atoms, 12 bands, 385 irreducible k-points): 9 s on 4 vCPUs (AMD EPYC).", "Together these used 93 vCPU-minutes."]}}